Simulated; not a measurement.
{"formula": "Ba6Si2Bi", "space_group": "Immm", "property": "plasma frequency and Fermi velocity", "method": {"name": "r²SCAN", "program": "The DFT code and BoltzTraP2 26.3.1", "known_error": "In our tests on 28 metals, its plasma frequencies missed the measured ones by 13% in the median and were mostly too high, most of all in the magnets Fe and FeSn, at 1.7 and 2.6 times the measured."}, "notes": ["BoltzTraP2 interpolated the bands from 136 irreducible k-points. The sums over the Fermi surface are at 300 K, without spin–orbit coupling. The plasma frequency is Drude's, unscreened. All electrons are taken to have one mean free path λ, which isn't calculated. Correlations that make electrons heavier are left out.", "These are the figures of the magnetic order that is given, and can change much with that order."], "caution": "Some of these results are doubtful; see the notes after them.", "values": {"plasma_frequency_eV": 1.15, "rms_fermi_velocity_1e5_m_per_s": 2.86, "resistivity_times_mean_free_path_1e-16_ohm_m2": 115, "lowest_plasma_frequency_eV": 0.8, "highest_plasma_frequency_eV": 1.55, "resistivity_times_mean_free_path_along_best_axis_1e-16_ohm_m2": 67.0, "resistivity_times_mean_free_path_along_worst_axis_1e-16_ohm_m2": 213, "spin_polarisation_of_current_percent": -17}, "structure": {"cell": {"a": 10.938, "b": 11.558, "c": 11.922}, "sites": [["Ba", "8l", 0, 0.2866, 0.223], ["Ba", "8m", 0.201, 0, 0.1796], ["Ba", "8n", 0.2856, 0.3158, 0], ["Si", "4g", 0, 0.1083, 0], ["Si", "4i", 0, 0, 0.3969], ["Bi", "2b", 0, 0.5, 0.5], ["Bi", "2d", 0.5, 0, 0.5]], "relaxed_in": "r²SCAN", "starting_structure": "a calculated one from the Alexandria database"}, "ground_state": {"method": "r²SCAN", "program": "dft", "energy_above_hull_meV_per_atom": 54, "magnetic_order": "ferromagnetic", "kind_of_order_is_decided_in_this_method": false}, "notes_on_the_results": {"notes": ["The plasma frequency is 1.55 eV along a, 0.97 along c and 0.80 along b, with a root mean square of 1.15.", "The resistivity times λ is 67.0 × 10⁻¹⁶ Ω m² along a, 153 along c and 213 along b, with a harmonic mean of 115.", "The mean plasma frequency is 0.74 eV for the majority spin and 0.88 eV for the minority spin, which add in squares. In these sums the two spins have 0.06 and 0.20 states per eV and atom, with root-mean-square velocities of 3.86 and 2.49 × 10⁵ m/s. With one relaxation time, the current's spin polarisation is 17%, in favour of the minority spin.", "In this method it has few carriers, whose number rests on a slight overlap of the bands, so these figures are only rough.", "The remaining notes are on the crystal's structure and ground state.", "The magnetic order is undecided, since the lowest states are too close to rank with confidence. DFT often gives a metal weak moments that the real one lacks, so this one's may not be real."]}, "run_times": {"this_property": ["r²SCAN single point with band energies, 5 runs (18 atoms, 5×5×5 k-mesh, spin-polarised): from 31 s (bands at 24 k-points) to 2.6 min (bands at 320 k-points) on 16 vCPUs (AMD EPYC), summing to 7.6 min.", "BoltzTraP2, band interpolation and Boltzmann transport, 3 runs (18 atoms): from 3 s (16 bands, 58 irreducible k-points) to 4 s (16 bands, 136 irreducible k-points) on 4 vCPUs, summing to 11 s.", "Together these used 2.0 vCPU-hours."]}}